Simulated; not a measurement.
{"formula": "Co", "space_group": "Fm-3m", "property": "vacancy", "of": {"defect": "Co vacancy", "charge": 0}, "method": {"name": "r²SCAN supercell, relaxed in a fixed cell", "program": "dft", "known_error": "In 25 pure metals the vacancy's energy was 0.3 eV from the measured one on average and up to 1.1 eV off; no alloy or metallic compound was checked, and of magnetic compounds only two oxides, whose O vacancies were 0.3 and 0.9 eV too high."}, "notes": ["It is in a ferromagnetic supercell of 64 atoms that repeats every 9.9 Å.", "The remaining notes are on the crystal's structure and ground state.", "A real form can lie above another if it is made at high pressure or temperature. DFT can also misrank two forms, as r²SCAN puts rutile above anatase, and hcp Co above bcc.", "r²SCAN can give a metal moments that are too large, or that the real one lacks, and can choose the wrong order."], "structure": {"cell": {"a": 3.513}, "sites": [["Co", "4a", 0, 0, 0]], "relaxed_in": "r²SCAN", "starting_structure": "a measured one from the Crystallography Open Database"}, "values": {"formation_energy_with_its_atom_put_in_its_element_eV": 1.81, "the_same_with_no_atom_moved_eV": 1.86, "element_as": "ferromagnetic fcc Co (space group Fm-3m, lower in r²SCAN than its usual form)", "change_of_net_moment_muB": -1.6}, "measured": ["Measured on Co (fcc, Fm-3m): vacancy formation energy 1.25 eV (polycrystal, 833 to 1333 K, inferred from quenched-in internal friction, attribution to single vacancies uncertain, quenching)."], "ground_state": {"method": "r²SCAN", "program": "dft", "energy_above_hull_meV_per_atom": 6, "magnetic_order": "ferromagnetic"}, "notes_on_the_results": {"notes": ["Relaxing moves the nearest atoms: 12 Co by 0.02 Å inwards on average.", "A learned potential (PET-OMat) gave DFT its first guess, and found no other low minimum by pushing the atoms around this vacancy.", "The remaining notes are on the crystal's structure and ground state.", "The crystal lies 6 meV per atom above another structure of this formula, one from the Materials Project in space group Im-3m."]}, "run_times": {"this_property": ["The learned potential PET-OMat, relaxations of a supercell with a vacancy (63 atoms, 1 defect position): 19 s on 16 vCPUs (Intel Xeon).", "r²SCAN relaxation in a fixed cell, 2 runs (3×3×3 k-mesh, spin-polarised, 4 steps): 4.8 min (64 atoms) and 6.3 min (63 atoms) on 16 vCPUs.", "r²SCAN single point, 2 runs (1 atom, spin-polarised): 2 s (12×12×12 k-mesh) and 8 s (24×24×24 k-mesh) on 4 vCPUs (Intel Xeon).", "r²SCAN single point, 2 runs (63 atoms, spin-polarised): 2.5 min (3×3×3 k-mesh) and 9.6 min (6×6×6 k-mesh) on 16 vCPUs.", "Together these used 6.3 vCPU-hours.", "Its runs, timed or not, include those on the perfect crystal, but not any shared ones behind its element's energy."]}}